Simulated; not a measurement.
{"formula": "MgSnAs2", "space_group": "I-42d", "property": "point defect", "of": {"defect": "Sb on Sn's site"}, "method": {"name": "HSE06 supercell at one k-point, with the atoms held where r²SCAN+rVV10 left them after a search in PBEsol, and corrected for its size", "program": "VASP 6.6.1, with our DFT code for the band gap and the permittivities, and pydefect 0.10.1 for the correction", "known_error": "Twenty donors' levels were 0.13 eV from measured ones on average, but the eight deeper than 0.1 eV were 0.3 off and the worst 1.2."}, "notes": ["Charges from +1 to −1 were calculated, in a supercell of 48 atoms whose images lie 11.3 Å apart. There, at one mean-value k-point, away from Γ, VASP relaxed nine defect structures with PBEsol, and then, with r²SCAN+rVV10, the best at each charge that the defect held. A relaxation stops, often at its first step in the second functional, once it is predicted to gain under 4 meV more in the first or 8 meV in the second, and that gain is counted. One that runs out of steps may have up to 50 meV left. The size correction (after Kumagai and Oba) uses a static permittivity of 11.7 to 12.5 by axis.", "Only the nearest neighbours are listed, so longer bonds may be left out."], "caution": "The crystal's structure or ground state is in some doubt; see the notes after the results.", "structure": {"cell": {"a": 6.072, "c": 11.871}, "sites": [["Mg", "4a", 0, 0, 0], ["Sn", "4b", 0, 0, 0.5], ["As", "8d", 0.2499, 0.25, 0.125]], "relaxed_in": "r²SCAN+rVV10", "starting_structure": "a calculated one from the Materials Project"}, "values": {"host_band_gap_eV": 1.3, "stable_charges": [1, 0], "transition_levels": [{"charges": "+1/0", "above_valence_band_eV": 1.29, "below_conduction_band_eV": 0.01}]}, "ground_state": {"method": "r²SCAN+rVV10", "program": "our DFT code", "energy_above_hull_meV_per_atom": 0, "magnetic_order": "none"}, "notes_on_the_results": {"notes": ["VASP then ran HSE06 on three of the defect's structures and on the perfect cell, with the atoms held. Those are the states that were stable in r²SCAN or might become so, and the hybrid hasn't tested any other charge. The valence-band top is the perfect cell's highest level, moved by r²SCAN's step from its k-point to the true top, and the gap of 1.3 eV is HSE06's by our DFT code. These values leave out spin–orbit coupling, which narrows the ground state's gap by 0.07 eV.", "As the Fermi level rises through the gap, the defect's charge goes from +1 to 0. (+1/0) lies 1.29 eV above the valence-band top and 0.01 eV below the conduction-band bottom. No negative state was found to be stable in the gap (though the crossing (0/−1) lies only 0.37 eV inside the conduction band).", "Counting from the valence-band top, the study from r²SCAN+rVV10's energies, in the same gap, has (+1/0) at 1.11 eV.", "At a charge of +1, it has 4 As at 2.61 Å, where Sn had 4 As at 2.61 Å. At a charge of 0, with one unpaired electron and 81% of the atoms' spin on four As and one Sb, it has 4 As at 2.69 Å, where Sn had 4 As at 2.61 Å.", "The remaining notes are on the crystal's structure and ground state.", "At its size, the gap in r²SCAN+rVV10 is typically 20 to 40% too narrow, by our tests, and can be under half the real one."]}, "run_times": {"this_property": ["Our DFT code, r²SCAN single point, 2 runs (8 atoms): 5 s (75 k-points) and 12 s (200 k-points) on 4 vCPUs.", "Our DFT code, r²SCAN single point with band energies, 3 runs (8 atoms): from 8 s (5×5×5 k-mesh, bands at 4 k-points) to 23 s (75 k-points, bands at 49 k-points) on 4 vCPUs, summing to 48 s.", "Our DFT code, HSE06 single point with band energies (8 atoms, 75 k-points, bands at 2 k-points): 52 s on 16 vCPUs (AMD EPYC).", "Our DFT code, r²SCAN DFPT Γ-point phonons, permittivity and Born charges with their ground state (8 atoms, 5×5×5 k-mesh, 9×9×9 k-mesh for the density and further k-points of its own for the field's response): 73 s on 16 vCPUs (AMD EPYC).", "pydefect, finite-size charge corrections, 14 runs: 2 to 3 s each on 4 vCPUs, summing to 35 s.", "Its runs, timed or not, include those on the perfect crystal, and the semilocal search for the defect's structures."]}}